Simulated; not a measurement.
{"formula": "CsCuBrCl", "space_group": "Cmcm", "property": "relaxed structure and formation energy", "method": {"name": "r²SCAN+rVV10", "program": "dft"}, "notes": ["A learned potential took the relaxation's first steps, and DFT finished it. No distortion of lower symmetry was looked for, except any that an order of spins or orbitals brings, so the crystal may be unstable against one.", "The hull is built from a list of measured and predicted phases of these elements, in the same method. Most of those were relaxed by a learned potential and then loosely by DFT, which in a few left the potential's cell as it was.", "In our tests the cohesive energies of 22 transition metals missed by 0.4 eV per atom on average, and a compound carries its elements' errors in proportion.", "The formation energy is relative to bcc Cs, fcc Cu, solid Br₂ and Cl₂ molecules.", "Our list of phases has no other structure of this formula, so none was compared.", "r²SCAN binds monovalent Cu in halides too weakly against divalent Cu and the metal, by 0.3 to 0.5 eV for each Cu atom in our tests against measurement. So it makes the real CuCl, CuBr and CuI unstable, and halides with less Cu too stable.", "r²SCAN+rVV10 puts Cu's and Ag's filled d levels too high, so such a compound's gap is typically 1 to 2 eV too narrow, and can close."], "values": {"formation_energy_eV_per_atom": -1.35, "energy_above_hull_meV_per_atom": 20, "cohesive_energy_eV_per_atom": 3.28, "band_gap_eV": 1.99, "gap_is_direct": false, "least_direct_gap_eV": 2.01, "density_g_per_cm3": 4.41, "volume_Å3_per_atom": 29.38, "magnetic_order": "none", "dimensions_of_bonding": 3, "is_polar": false, "nearest_neighbours_Å": {"Cu–Cl": 2.35, "Cu–Br": 2.45, "Cs–Cl": 3.42}, "neighbours": {"Cs": "4 Cl at 3.42 Å and 4 Br (2 at 3.62 and 2 at 3.72 Å)", "Cu": "2 Cl at 2.35 Å and 2 Br at 2.45 Å [CuCl₂Br₂ tetrahedron, angles 102 to 119°]", "Br": "2 Cu at 2.45 Å (119° apart) and 4 Cs (2 at 3.62 and 2 at 3.72 Å)", "Cl": "2 Cu at 2.35 Å (180° apart) and 4 Cs at 3.42 Å"}, "lowest_mixture_of_other_formulas": [{"formula": "CsCu2Cl3", "space_group": "P-1", "share_of_atoms": 0.5, "formation_energy_eV_per_atom": -1.24, "structure_is_by_analogy": true}, {"formula": "Cs3Cu2Br5", "space_group": "Pnma", "share_of_atoms": 0.417, "formation_energy_eV_per_atom": -1.389, "structure_is_from": "the Materials Project"}, {"formula": "CsBr", "space_group": "Pm-3m", "share_of_atoms": 0.083, "formation_energy_eV_per_atom": -2.06, "structure_is_from": "the Materials Project"}], "energy_above_that_mixture_meV_per_atom": 20}, "structure": {"cell": {"a": 4.221, "b": 15.273, "c": 7.292}, "sites": [["Cs", "4c", 0, 0.3708, 0.25], ["Cu", "4c", 0, 0.0973, 0.25], ["Br", "4c", 0, 0.6785, 0.25], ["Cl", "4a", 0, 0, 0]], "relaxed_in": "r²SCAN+rVV10", "before_relaxation": {"source": "a calculated one, made by putting other elements into a structure from the Materials Project or the Crystallography Open Database and relaxing it with the learned potential PET-OMat", "space_group": "Cmcm", "cell": {"a": 4.341, "b": 15.293, "c": 7.55}, "sites": [["Cs", "4c", 0, 0.372, 0.25], ["Cu", "4c", 0, 0.0969, 0.25], ["Br", "4c", 0, 0.6757, 0.25], ["Cl", "4a", 0, 0, 0]]}}, "notes_on_the_results": {"notes": ["Through its 2 Br and 2 Cl, Cu shares corners with 4 Cu (Cu–Br/Cl–Cu 119 to 180°). That count leaves out Cs.", "The CsCu₂Cl₃ in the mixture lies 31 meV per atom below a measured form, which is in space group Cmcm (COD 7246301).", "No moments survive from a start with parallel spins.", "The band gap is indirect, from the zone-boundary point k = (0, 1, 0) to Γ. The least direct gap lies at Γ. Here k is in the reciprocal axes of the conventional cell."], "on_the_method": {"known_error": "On compounds with a large volume per atom in our tests, it missed measured formation enthalpies by 0.06 eV per atom and volumes by 1.7% on average. Its competing phases and elements may have used any of our builds. Put on one zero, their energies agreed within 0.13 meV per atom in nine of ten, but about one magnetic run in fifty ended in another state."}}, "run_times": {"relaxation_and_ground_state": ["The learned potential PET-MAD, first guess at the structure, which DFT may not use (8 atoms): 12 s on 4 vCPUs (AMD EPYC).", "r²SCAN+rVV10 single point, 2 runs (8 atoms): 12 s (48 k-points, spin-polarised) and 12 s (160 k-points) on 4 vCPUs (Intel Xeon).", "r²SCAN+rVV10 relaxation (8 atoms, 48 k-points, 6 steps): 14 s on 4 vCPUs (Intel Xeon).", "r²SCAN+rVV10 single point with band energies, 2 runs (8 atoms, 48 k-points): 8 s (bands at 8 k-points) and 15 s (bands at 71 k-points) on 4 vCPUs (Intel Xeon).", "Together these used 4.9 vCPU-minutes."]}}